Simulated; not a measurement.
{"formula": "YCo2P2", "space_group": "P4/nmm", "property": "plasma frequency and Fermi velocity", "method": {"name": "r²SCAN", "program": "The DFT code and BoltzTraP2 26.3.1", "known_error": "In our tests on 28 metals, its plasma frequencies missed the measured ones by 13% in the median and were mostly too high, most of all in the magnets Fe and FeSn, at 1.7 and 2.6 times the measured."}, "notes": ["BoltzTraP2 interpolated the bands from 147 irreducible k-points. The sums over the Fermi surface are at 300 K, without spin–orbit coupling. The plasma frequency is Drude's, unscreened. All electrons are taken to have one mean free path λ, which isn't calculated. Correlations that make electrons heavier are left out.", "These are the figures of the magnetic order that is given, and can change much with that order.", "The remaining notes are on the crystal's structure and ground state.", "r²SCAN puts the magnetic metals Cr, Fe and Co too low in energy beside many of their compounds, so one that has been made can seem unstable, most of all where that element is among its competing phases.", "r²SCAN can give a metal moments that are too large, or that the real one lacks, and can choose the wrong order."], "caution": "The crystal's structure or ground state is in some doubt; see the notes after the results.", "values": {"plasma_frequency_eV": 4.16, "rms_fermi_velocity_1e5_m_per_s": 4.54, "resistivity_times_mean_free_path_1e-16_ohm_m2": 13.6, "lowest_plasma_frequency_eV": 2.71, "highest_plasma_frequency_eV": 4.72, "resistivity_times_mean_free_path_along_best_axis_1e-16_ohm_m2": 10.6, "resistivity_times_mean_free_path_along_worst_axis_1e-16_ohm_m2": 30.7, "spin_polarisation_of_current_percent": 20}, "structure": {"origin_choice": 2, "cell": {"a": 3.912, "c": 8.975}, "sites": [["Y", "2c", 0.25, 0.25, 0.2556], ["Co", "2a", 0.75, 0.25, 0], ["Co", "2c", 0.25, 0.25, 0.6132], ["P", "2b", 0.75, 0.25, 0.5], ["P", "2c", 0.25, 0.25, 0.8674]], "relaxed_in": "r²SCAN", "starting_structure": "a calculated one from the Alexandria database"}, "ground_state": {"method": "r²SCAN", "program": "dft", "energy_above_hull_meV_per_atom": 43, "magnetic_order": "ferromagnetic", "kind_of_order_is_decided_in_this_method": false}, "notes_on_the_results": {"notes": ["The plasma frequency is 4.72 eV in the ab plane and 2.71 along c, with a root mean square of 4.16.", "The resistivity times λ is 10.6 × 10⁻¹⁶ Ω m² in the ab plane and 30.7 along c, with a harmonic mean of 13.6.", "The mean plasma frequency is 3.23 eV for the majority spin and 2.62 eV for the minority spin, which add in squares. In these sums the two spins have 0.21 and 0.23 states per eV and atom, with root-mean-square velocities of 5.14 and 3.93 × 10⁵ m/s. With one relaxation time, the current's spin polarisation is 20%, in favour of the majority spin.", "The remaining notes are on the crystal's structure and ground state.", "The crystal lies 43 meV per atom above another structure of this formula, one built by analogy with a form of SmCo₂P₂, in space group I4/mmm.", "The magnetic order is undecided, since the lowest states are too close to rank with confidence."]}, "run_times": {"this_property": ["r²SCAN single point with band energies, 3 runs (10 atoms, 800 k-points, spin-polarised): from 16 s (bands at 147 k-points) to 29 s (bands at 320 k-points) on 16 vCPUs (AMD EPYC), summing to 62 s.", "BoltzTraP2, band interpolation and Boltzmann transport, 2 runs (10 atoms, 12 bands): 5 s (72 irreducible k-points) and 5 s (147 irreducible k-points) on 4 vCPUs (AMD EPYC).", "Together these used 17 vCPU-minutes."]}}